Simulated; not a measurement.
{"formula": "Ca2AlNbO6", "space_group": "I4/m", "property": "electric field gradients and quadrupole couplings", "method": {"name": "r²SCAN", "program": "dft", "known_error": "In our tests on 74 crystals, 83 quadrupole couplings of various elements lay typically 10% from the measured ones, and within 25% four times in five, though small ones can be far off."}, "notes": ["The gradients are for atoms at rest. Vzz is the tensor's principal value of largest size. A coupling is the size of eQVzz/h, for the isotope's tabulated quadrupole moment Q (Stone, IAEA, INDC(NDS)-0833, 2021). A site's number counts its element's sites in the structure's order.", "The remaining notes are on the crystal's structure and ground state.", "In a wide-gap oxide of Ti, V, Nb, Ta, Mo or W, the gap in r²SCAN is typically 0 to 15% below the measured edge of absorption, by our tests."], "structure": {"cell": {"a": 5.359, "c": 7.725}, "sites": [["Ca", "4d", 0, 0.5, 0.25], ["Al", "2a", 0, 0, 0], ["Nb", "2b", 0, 0, 0.5], ["O", "4e", 0, 0, 0.2447], ["O", "8h", 0.1911, 0.2988, 0]], "relaxed_in": "r²SCAN", "starting_structure": "a calculated one, made by putting other elements into a structure from the Materials Project or the Crystallography Open Database and relaxing it with the learned potential PET-OMat"}, "values": {"sites": {"Ca": {"Vzz_1e21_V_per_m2": -3.17, "asymmetry": 0.0, "isotope": "43Ca", "quadrupole_coupling_size_MHz": 3.13, "highest_NQR_line_MHz": 0.671}, "Al": {"Vzz_1e21_V_per_m2": -0.065, "asymmetry": 0.0, "Vzz_axis": "along c (towards a neighbouring O)", "isotope": "27Al", "quadrupole_coupling_size_MHz": 0.232, "highest_NQR_line_MHz": 0.069}, "Nb": {"Vzz_1e21_V_per_m2": 0.71, "asymmetry": 0.0, "isotope": "93Nb", "quadrupole_coupling_size_MHz": 5.48, "highest_NQR_line_MHz": 0.914}, "O1": {"Vzz_1e21_V_per_m2": 0.83, "asymmetry": 0.0, "isotope": "17O", "quadrupole_coupling_size_MHz": 0.513, "highest_NQR_line_MHz": 0.154}, "O2": {"Vzz_1e21_V_per_m2": 1.58, "asymmetry": 0.74, "isotope": "17O", "quadrupole_coupling_size_MHz": 0.979, "highest_NQR_line_MHz": 0.27}}}, "ground_state": {"method": "r²SCAN", "program": "dft", "energy_above_hull_meV_per_atom": 15, "magnetic_order": "none"}, "notes_on_the_results": {"notes": ["By Löwdin's projections, Al's p orbital along the axis of Vzz holds 0.46 electrons, and the two across it 0.46 each on average. These counts move charge from anions to cations, so they compare only between sites with like neighbours, and to about 0.03 electron. In our tests an imbalance of under 0.2 electron followed the gradient poorly.", "The remaining notes are on the crystal's structure and ground state.", "The crystal lies 15 meV per atom above another structure of this formula, one from Alexandria in space group P2_1/c."]}, "run_times": {"this_property": ["r²SCAN single point with electric field gradients (10 atoms, 7×7×7 k-mesh): 9 s on 4 vCPUs (AMD EPYC).", "r²SCAN single point (10 atoms, 7×7×7 k-mesh): 9 s on 4 vCPUs (AMD EPYC).", "Together these used 72 vCPU-seconds."]}}